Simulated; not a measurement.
{"what": "The passage of one Cu atom through monolayer 1H-MoS₂ with one S vacancy in the upper face, at 4% biaxial tension.", "series": ["Metals through monolayer 1H-MoS₂ with one S vacancy in the upper face, at 4% biaxial tension (the metal changes)", "Cu through monolayer 1H-MoS₂ with one S vacancy in the upper face, under biaxial tension (the strain changes)"], "method": "Plane-wave PAW DFT in our DFT code, with a smooth cutoff about 450 eV, Gaussian smearing of 0.01 eV, a dipole correction and a search for lower electronic states at each minimum and top. Structures, and every value that names no other method, are from r²SCAN+rVV10 on Γ alone, at its own lattice constant. The values of HSE06+rVV10, rev-vdW-DF2, RPBE are single points at those structures, and not their own minima or saddles. HSE06's rVV10 has our DFT code's own fitted damping. RPBE has no dispersion. Each value under energies includes the change that r²SCAN+rVV10 gave on a Γ-centred 3×3 k-mesh. The periodic cell is neutral, with one guest, and the sheet free-standing, with no substrate, metal film or field. Energies are static, with no zero-point or thermal terms, and with collinear spin and no spin–orbit coupling.", "search": "The learned potential PET-MAD-S 1.6 proposed the structures: it dropped the atom on up to ten spots of each face (or of one, where they're alike) and put it at 16 random places in the sheet, all within 2.5 Å of the defect's middle, and relaxed 14 ways through, of which 3 had their minima relaxed in DFT. The minima and tops given here were then relaxed in r²SCAN+rVV10, with every atom free and the cell fixed, the tops by a climbing elastic band. The atom was also dropped into the widest channel in r²SCAN+rVV10 itself. The path is the lowest over all those hops, which may be joined through copies by symmetry. Hops that looked far lower than the highest weren't climbed. No path was tried on which the atom stays behind in place of one of the sheet's, so a lower route may exist.", "lab_check": "The barriers are unchecked, as we found no measured one for a metal's passage through a known opening. Against related measurements, mostly on supported sheets or bulk crystals, r²SCAN+rVV10 missed two of our marks. Taking a top under the free atom's energy plus 0.3 eV as passable, it gave 4 of 5 reported outcomes (3 of them inferred with DFT's help), but not the only one that was blocked, Au at bilayer silica. For K on graphene it gave a binding 46% (0.46 eV) stronger, and a height just over 7% lower, than those on graphite, against marks of 25% and 7%. It met our marks on 6 bond lengths in graphene's holes (1.2% off on average; 4 are EXAFS fits of N-doped carbon powders) and on adatoms' sites and magnetism (5 of 6 right, but not Co's site).", "known_errors": "The search can miss a lower path or minimum. A second one, with other random starts and twice the effort, moved 5 of 58 random cases' barriers by over 0.1 eV: one down by 0.4 eV (53%), and four up by 8 to 14%. Another learned potential led DFT to a barrier over 0.1 eV lower in 2 of 27 (by 4 to 5%), and to such a deeper minimum in 1 of 28 (by 7% of its binding). Cells about twice as large moved 10 barriers by 0.05 eV on average (1.5% of their mean, but 45% of the smallest), and their binding energies by up to 7%, though the cases that depend most on the k-mesh weren't among them. In 4 cases VASP, on the same structures, differed by up to 0.02 eV in the barrier (at most 8%) and up to 0.13 eV in the binding energy (29% of that one).", "definitions": "A minimum counts if the guest has pulled none of the sheet's atoms from its place and lies within 3.3 Å of the defect's axis, or else only where no other was found. A landing is the lowest such one that an atom dropped from that side relaxed into, which can lie within the sheet, or at which the proposed paths stopped at over 2.1 Å from the middle on that side, if the way from there has the same top. A barrier is the path's top over that landing, so it leaves out the energy to get away again afterwards. The binding energy is the free atom's and the empty sheet's, less that of the deepest minimum that counts, which needn't lie on the path. A height is over the sheet's middle plane, as that lies about the atom. The solid metal is fcc Cu.", "doubts": ["Some of these results are doubtful; see the notes after them."], "empty_sheet": {"cell": "Mo27S53", "unstrained_lattice_constant_A": 3.172, "faces_are_alike": false, "widest_straight_channel_radius_to_the_nuclei_A": 1.86, "cell_moment_muB": {"r²SCAN+rVV10": 0.0, "HSE06+rVV10": 0.0, "rev-vdW-DF2": 0.0, "RPBE": 0.0}, "highest_filled_and_lowest_empty_level_from_the_upper_vacuum_eV": {"r²SCAN+rVV10": [-5.86, -5.12], "HSE06+rVV10": [-6.14, -5.01]}, "about": "This is the lowest form that was found from starts near the plain cut. One whose atoms have hopped to other sites could be lower.", "largest_move_as_the_opening_relaxed_A": 0.09}, "free_atom_moment_muB": {"r²SCAN+rVV10": 1.0, "HSE06+rVV10": 1.0, "rev-vdW-DF2": 1.0, "RPBE": 1.0}, "outcome": "On the way from below the atom meets a trap, out of which it has to climb about 2.5 eV in r²SCAN+rVV10, more than the barrier from that side.", "energies": {"barrier_from_above_eV": {"r²SCAN+rVV10": 2.51, "HSE06+rVV10": 2.07, "rev-vdW-DF2": 2.86, "RPBE": 3.06}, "barrier_from_below_eV": {"r²SCAN+rVV10": 1.67, "HSE06+rVV10": 1.35, "rev-vdW-DF2": 1.74, "RPBE": 2.02}, "binding_energy_eV": {"r²SCAN+rVV10": 3.65, "HSE06+rVV10": 3.46, "rev-vdW-DF2": 3.21, "RPBE": 2.58}, "top_over_the_free_atom_eV": {"r²SCAN+rVV10": -1.14, "HSE06+rVV10": -1.39, "rev-vdW-DF2": -0.34, "RPBE": 0.48}, "deepest_minimum_over_the_solid_metal_eV": {"r²SCAN+rVV10": 0.49}, "top_over_the_solid_metal_eV": {"r²SCAN+rVV10": 3.0}, "deepest_minimum_over_an_adatom_on_the_perfect_sheet_eV": {"r²SCAN+rVV10": -1.39, "HSE06+rVV10": -1.47, "rev-vdW-DF2": -1.5, "RPBE": -1.47}, "top_over_an_adatom_on_the_perfect_sheet_eV": {"r²SCAN+rVV10": 1.12, "HSE06+rVV10": 0.6, "rev-vdW-DF2": 1.36, "RPBE": 1.58}}, "agreement": {"barrier_from_above": "The 4 functionals span 0.99 eV (39% of r²SCAN+rVV10's value), and agree on the sign.", "binding_energy": "The 4 functionals span 1.07 eV (29% of r²SCAN+rVV10's value), and agree on the sign.", "top_over_the_free_atom": "The 4 functionals span 1.87 eV (164% of r²SCAN+rVV10's value), and differ in sign."}, "rates": {"about": "log₁₀ of the passages a second of an atom at the upper landing, by Arrhenius's law with an assumed, and not calculated, attempt frequency of 10¹³ per second. It leaves out getting away on the far side, and the atom's leaving by easier ways.", "at_100_C": {"r²SCAN+rVV10": -20.9, "HSE06+rVV10": -15.0, "rev-vdW-DF2": -25.6, "RPBE": -28.3, "spread_in_decades": 13.4}, "at_400_C": {"r²SCAN+rVV10": -5.8, "HSE06+rVV10": -2.5, "rev-vdW-DF2": -8.4, "RPBE": -9.9, "spread_in_decades": 7.4}}, "landing_from_above": {"height_A": 1.67, "nearest_neighbours_A": {"Mo": [2.6, 2.6, 2.61]}, "guest_hirshfeld_moment_muB": 0.11, "guest_bader_charge_e": 0.05, "largest_move_of_a_sheet_atom_A": 0.1, "cell_moment_muB": {"r²SCAN+rVV10": 1.0, "HSE06+rVV10": 1.0, "rev-vdW-DF2": 1.0, "RPBE": 1.0}, "highest_filled_and_lowest_empty_level_from_the_upper_vacuum_eV": {"r²SCAN+rVV10": [-5.54, -5.19], "HSE06+rVV10": [-5.98, -5.05]}}, "landing_from_below": {"height_A": -2.6, "nearest_neighbours_A": {"S": [2.24, 2.24, 2.25], "Mo": [2.6]}, "guest_hirshfeld_moment_muB": 0.02, "guest_bader_charge_e": 0.58, "largest_move_of_a_sheet_atom_A": 0.12, "cell_moment_muB": {"r²SCAN+rVV10": 1.0, "HSE06+rVV10": 1.0, "rev-vdW-DF2": 1.0, "RPBE": 1.0}, "highest_filled_and_lowest_empty_level_from_the_upper_vacuum_eV": {"r²SCAN+rVV10": [-5.71, -5.06], "HSE06+rVV10": [-6.21, -4.97]}}, "top_of_the_path": {"height_A": -1.03, "nearest_neighbours_A": {"S": [2.07, 2.16, 2.43], "Mo": [2.54, 2.65, 2.69]}, "guest_hirshfeld_moment_muB": 0.03, "guest_bader_charge_e": 0.34, "sheet_bonds_opened": ["Mo–S from 2.39 to 3.73 Å"], "sheet_bonds_made": ["Mo–S from 4.13 to 2.62 Å", "Mo–S from 4.10 to 2.54 Å"], "largest_move_of_a_sheet_atom_A": 1.49, "cell_moment_muB": {"r²SCAN+rVV10": 1.0, "HSE06+rVV10": 1.0, "rev-vdW-DF2": 1.0, "RPBE": 1.0}, "highest_filled_and_lowest_empty_level_from_the_upper_vacuum_eV": {"r²SCAN+rVV10": [-5.59, -5.27], "HSE06+rVV10": [-6.04, -5.19]}, "energy_of_bending_the_sheet_alone_eV": 2.7}, "path": {"about": "From above to below, in r²SCAN+rVV10, without the finer mesh. Energies count from the landing from above, and the images' include the smearing's entropy.", "steps": [{"minimum_eV": 0.0, "height_A": 1.67, "nearest_neighbours_A": {"Mo": [2.6, 2.6, 2.61]}}, {"hop": "climbed", "top_eV": 2.48, "images_height_A": [1.67, 1.29, 1.21, 0.21, -1.03, -1.34, -1.38, -1.58, -1.7], "images_eV": [0.0, 1.34, 1.8, 2.18, 2.48, 1.89, 1.3, 0.48, 0.0], "images_cell_moment_muB": [1.0, 3.0, 3.0, 1.0, 1.0, 1.0, 3.0, 1.0, 1.0]}, {"minimum_eV": 0.0, "height_A": -1.7, "nearest_neighbours_A": {"Mo": [2.6, 2.6, 2.61]}}, {"hop": "climbed", "top_eV": 1.58, "images_height_A": [-1.7, -1.73, -1.59, -1.34, -1.58, -1.97, -2.24, -2.7, -2.6], "images_eV": [0.0, 0.16, 0.62, 1.26, 1.32, 1.58, 0.99, 1.18, 0.85], "images_cell_moment_muB": [1.0, 1.0, 1.0, 3.0, 3.0, 3.0, 1.0, 1.0, 1.0], "its_dips_relaxed": [{"minimum_eV": 0.99, "height_A": -2.26, "nearest_neighbours_A": {"S": [2.16, 2.16, 2.17], "Mo": [2.97, 2.97, 2.99]}}]}, {"minimum_eV": 0.85, "height_A": -2.6, "nearest_neighbours_A": {"S": [2.24, 2.24, 2.25], "Mo": [2.6]}}], "crosses_this_far_from_the_axis_A": 1.5, "higher_paths_tops_eV": [2.8, 2.96]}, "structures": {"about": "Cartesian positions in Å, from r²SCAN+rVV10, of the guest and of 24 of the sheet's atoms about its way.", "cell": [[14.847, 8.572, 0.0], [-14.847, 8.572, 0.0], [0.0, 0.0, 17.0]], "empty": ["Mo 3.27 -1.89 -0.02", "Mo 1.63 0.94 -0.04", "S 3.23 0.00 1.50", "S 3.29 0.02 -1.54", "Mo -1.63 0.94 -0.04", "S 0.00 0.00 -1.51", "Mo -3.30 3.80 0.00", "S -1.61 2.80 1.50", "S -1.66 2.84 -1.54", "Mo 0.00 3.77 -0.02", "S 1.61 2.80 1.50", "S 1.66 2.84 -1.54", "S 0.00 5.68 1.51", "S 0.00 5.71 -1.52", "Mo 3.30 3.80 0.00", "Mo -3.27 -1.89 -0.02", "S -1.62 -2.80 1.50", "S -1.62 -2.86 -1.54", "Mo 0.00 -1.89 -0.04", "S 1.62 -2.80 1.50", "S 1.62 -2.86 -1.54", "Mo -4.94 0.95 0.00", "S -3.23 0.00 1.50", "S -3.29 0.02 -1.54"], "landing_from_above": ["Cu 0.00 0.08 1.67", "Mo 3.29 -1.89 -0.02", "Mo 1.72 0.95 -0.07", "S 3.29 -0.01 1.50", "S 3.34 0.00 -1.57", "Mo -1.72 0.95 -0.07", "S 0.00 0.01 -1.50", "Mo -3.30 3.81 0.00", "S -1.64 2.80 1.49", "S -1.66 2.88 -1.55", "Mo 0.00 3.80 -0.01", "S 1.64 2.80 1.49", "S 1.66 2.88 -1.55", "S 0.00 5.70 1.52", "S 0.00 5.72 -1.51", "Mo 3.30 3.80 0.00", "Mo -3.29 -1.89 -0.02", "S -1.63 -2.80 1.51", "S -1.64 -2.86 -1.54", "Mo 0.00 -1.90 -0.02", "S 1.64 -2.81 1.51", "S 1.64 -2.86 -1.54", "Mo -4.96 0.94 -0.01", "S -3.29 -0.01 1.50", "S -3.34 -0.01 -1.57"], "landing_from_below": ["Cu -1.64 0.95 -2.63", "Mo 3.29 -1.90 -0.01", "Mo 1.73 0.97 -0.09", "S 3.27 0.00 1.50", "S 3.35 0.00 -1.56", "Mo -1.72 0.96 -0.03", "S 0.03 -0.01 -1.47", "Mo -3.31 3.82 -0.01", "S -1.63 2.83 1.48", "S -1.65 2.93 -1.57", "Mo 0.02 3.82 -0.01", "S 1.65 2.82 1.48", "S 1.67 2.90 -1.56", "S 0.01 5.71 1.52", "S 0.01 5.74 -1.51", "Mo 3.30 3.82 -0.01", "Mo -3.29 -1.92 -0.02", "S -1.63 -2.82 1.50", "S -1.66 -2.89 -1.55", "Mo 0.00 -1.95 -0.06", "S 1.63 -2.81 1.50", "S 1.66 -2.88 -1.55", "Mo -4.97 0.95 -0.01", "S -3.28 -0.02 1.50", "S -3.37 -0.03 -1.58"], "top_of_the_path": ["Cu -0.40 1.78 -1.08", "Mo 3.36 -1.97 -0.01", "Mo 1.93 0.91 -0.15", "S 3.34 -0.05 1.50", "S 3.48 -0.11 -1.60", "Mo -2.90 1.71 -0.12", "S 0.12 -0.23 -1.14", "Mo -3.25 4.23 -0.01", "S -1.65 3.11 1.43", "S -1.75 3.33 -1.71", "Mo 0.04 4.07 -0.07", "S 1.61 2.84 1.40", "S 1.67 2.94 -1.62", "S 0.03 5.85 1.54", "S 0.03 5.94 -1.54", "Mo 3.29 3.81 -0.03", "Mo -3.34 -2.03 -0.04", "S -1.65 -2.87 1.50", "S -1.69 -2.98 -1.57", "Mo 0.08 -2.25 -0.10", "S 1.72 -2.93 1.53", "S 1.79 -3.03 -1.57", "Mo -5.22 0.67 -0.03", "S -3.38 -0.08 1.44", "S -3.49 -0.13 -1.59"]}, "notes_on_the_results": {"doubts": ["The top is a crossing of two electronic states, and not a smooth saddle. Other functionals would put that crossing elsewhere, so their single points there are probably too low."]}, "run_times": ["relaxation with r²SCAN+rVV10 in our DFT code (3 atoms): 6 s on 8 vCPUs (AMD EPYC).", "starting structures, relaxed by the learned potential PET-MAD-S 1.6 (80 atoms): 50 s on 4 vCPUs (AMD EPYC).", "r²SCAN+rVV10 relaxations in our DFT code, with searches for lower electronic states, 23 runs (80 to 81 atoms): 116 to 433 s each on 16 vCPUs (AMD EPYC).", "a search for resting places and paths, by the learned potential PET-MAD-S 1.6 (81 atoms): 1,624 s on 8 vCPUs (AMD EPYC).", "r²SCAN+rVV10 climbing elastic band in our DFT code, with a search for lower electronic states at its top, 5 runs (81 atoms): 1,401 to 3,601 s each on 16 vCPUs (AMD EPYC).", "single points in our DFT code, with searches for lower electronic states, by r²SCAN+rVV10, rev-vdW-DF2, RPBE, 5 runs (1 to 81 atoms): 31 to 1,252 s each on 16 vCPUs (AMD EPYC, Intel Xeon).", "HSE06+rVV10 single point in our DFT code, started from r²SCAN+rVV10's, with searches for lower electronic states, 4 runs (1 to 81 atoms): 22 to 89 s each on one H200.", "HSE06+rVV10 single point in our DFT code, started from r²SCAN+rVV10's, with searches for lower electronic states (81 atoms): 1,548 s on 16 vCPUs (Intel Xeon).", "single points in our DFT code, with searches for lower electronic states, by r²SCAN+rVV10 (80 atoms): 671 s on 16 vCPUs (AMD EPYC).", "r²SCAN+rVV10 relaxation of the solid metal in our DFT code (1 atoms): 8 s on 8 vCPUs (AMD EPYC)."]}